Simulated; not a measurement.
{"formula": "LaZr9O20", "space_group": "P1", "property": "orbital make-up of the electronic states", "method": {"name": "r²SCAN, with Löwdin's projections of the states", "program": "our DFT code", "known_error": "In our tests on 61 crystals, our DFT code and VASP agreed within 0.05 eV on a centre and 1 point on a share nine times in ten, but another choice of orbitals often changes a share by 10 to 60% of itself, and typically moves a centre by 0.1 eV, or by 0.3 for an early metal's d and 0.7 for a metal's p."}, "notes": ["Our DFT code projects the states on free atoms' orbitals, made orthogonal by Löwdin's method, and our own script averages over energy, so counts and shares are approximate.", "A shell's centre is the mean energy of the middle 80% of its filled states, over all its element's atoms, and its marks are the means around their 10% and 90% points. Its count includes its share of the bonds, so a formally empty shell has one too.", "What a shell has below the lowest energy that is counted, as in the 2s bands of N, O and F, is left out, so its count can be short.", "Energies are from the valence-band top, and states are counted down to −12 eV. A shell may have gaps between its marks, so its centre is a mean and needn't be a level. Weight in a distant band can pull a mark far out, and the centre too.", "The shares of the highest filled and the lowest empty state are means over any states that are degenerate with them. Those within 0.3 eV can differ, since a flatter band nearby can outweigh that state.", "The rest of the states lies in shells that aren't named, such as most elements' outer s, or in no orbital, as between the atoms. Most metals' empty p shells aren't projected on, so their neighbours' counts and shares take in part of that weight.", "The d shell of La is wide enough to take in part of the neighbours' states, so its weight in the filled states can be too high.", "The f shell of La is empty in the free atom, so its count is mixed in from other states, and its weight in the filled states depends much on the projection.", "The remaining notes are on the crystal's structure and ground state.", "Where the moments lie on non-metals, the gap in r²SCAN can be far narrower than a hybrid functional's.", "r²SCAN can choose the wrong magnetic order, or give one to a crystal that really has none."], "caution": "The crystal's structure or ground state is in some doubt; see the notes after the results.", "values": {"filled_shells": {"La 5d": {"electrons_per_atom": 1.2, "centre_eV": -2.77, "lower_mark_eV": -4.2, "upper_mark_eV": -0.9}, "La 4f": {"electrons_per_atom": 0.2, "centre_eV": -1.54, "lower_mark_eV": -3.4, "upper_mark_eV": -0.4}, "Zr 4d": {"electrons_per_atom": 1.7, "centre_eV": -3.17, "lower_mark_eV": -4.4, "upper_mark_eV": -1.2}, "O 2p": {"electrons_per_atom": 4.9, "centre_eV": -2.19, "lower_mark_eV": -4.1, "upper_mark_eV": -0.5}}, "shares_within_0.3_eV_of_the_valence_band_top_percent": {"O 2p": 94, "Zr 4d": 3, "the rest": 2}, "shares_within_0.3_eV_of_the_conduction_band_bottom_percent": {"O 2p": 90, "Zr 4d": 5, "La 5d": 2, "La 4f": 1, "the rest": 3}, "shares_of_the_highest_filled_state_percent": {"O 2p": 94, "Zr 4d": 3, "the rest": 2}, "shares_of_the_lowest_empty_state_percent": {"O 2p": 88, "Zr 4d": 5, "La 5d": 2, "La 4f": 1, "the rest": 4}, "other_spins_edge_below_the_valence_band_top_eV": 0.02, "other_spins_edge_above_the_conduction_band_bottom_eV": 3.11, "top_and_bottom_have_opposite_spins": false}, "structure": {"cell": {"a": 6.37, "b": 7.333, "c": 8.423, "alpha": 75.22, "beta": 77.26, "gamma": 71.1}, "sites": [["La", "1a", -0.0041, -0.0086, -0.0029], ["Zr", "1a", 0.2005, 0.8082, 0.6003], ["Zr", "1a", 0.1944, 0.3029, 0.6003], ["Zr", "1a", 0.384, 0.0958, 0.2178], ["Zr", "1a", 0.4146, 0.6093, 0.2055], ["Zr", "1a", 0.5845, 0.9072, 0.803], ["Zr", "1a", 0.606, 0.4202, 0.7902], ["Zr", "1a", 0.8002, 0.2029, 0.3983], ["Zr", "1a", 0.7903, 0.6954, 0.4145], ["Zr", "1a", 0.9731, 0.4953, 0.0071], ["O", "1a", 0.0182, 0.2006, 0.1678], ["O", "1a", 0.1481, 0.6403, 0.09], ["O", "1a", 0.129, 0.5579, 0.4198], ["O", "1a", 0.1769, 0.128, 0.4403], ["O", "1a", 0.2384, 0.9768, 0.7468], ["O", "1a", 0.3134, 0.5098, 0.6865], ["O", "1a", 0.3391, 0.3474, 0.0029], ["O", "1a", 0.396, 0.9118, 0.0488], ["O", "1a", 0.4045, 0.7861, 0.3685], ["O", "1a", 0.5084, 0.3086, 0.2801], ["O", "1a", 0.5292, 0.1527, 0.5995], ["O", "1a", 0.5945, 0.7196, 0.6408], ["O", "1a", 0.6184, 0.5754, 0.9621], ["O", "1a", 0.6644, 0.1256, 0.8778], ["O", "1a", 0.7189, 0.9528, 0.2424], ["O", "1a", 0.766, 0.5404, 0.2378], ["O", "1a", 0.8101, 0.3799, 0.5539], ["O", "1a", 0.9124, 0.9064, 0.4982], ["O", "1a", 0.9235, 0.7651, 0.8281], ["O", "1a", 0.9777, 0.3369, 0.8248]], "relaxed_in": "r²SCAN", "starting_structure": "a calculated one from the Materials Project"}, "ground_state": {"method": "r²SCAN", "program": "our DFT code", "energy_above_hull_meV_per_atom": 80, "magnetic_order": "ferromagnetic", "kind_of_order_is_decided_in_this_method": false}, "notes_on_the_results": {"notes": ["The remaining notes are on the crystal's structure and ground state.", "The crystal's relaxation moved far from the starting structure.", "Learned potentials relaxed some other structures of this formula and put them higher, and DFT didn't calculate them, so one may still be lower.", "The magnetic order is undecided, since the lowest states are too close to rank with confidence.", "The gap depends on the order: in r²SCAN and on the same k-points, another state, with opposed spins and no net moment, has a gap that is 0.07 eV wider."]}, "run_times": {"this_property": ["Our DFT code, r²SCAN single point with density of states (30 atoms, 60 k-points, 560-point k-mesh for the density of states, spin-polarised): 11 min on 16 vCPUs (AMD EPYC)."]}}